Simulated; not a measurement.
{"formula": "CsGdHgSe3", "space_group": "Cmcm", "property": "relaxed structure and ground state", "method": {"name": "r²SCAN+D4", "program": "dft", "in_general": "The crystal is relaxed with density functional theory in a plane-wave PAW code, using r²SCAN+D4, with spin. That is r²SCAN, a meta-GGA functional, with the D4 correction for dispersion forces. DFT starts from a learned potential's guess (PET-MAD or PET-OMat) where that lies near the starting structure, and from the starting structure too where the guess goes far. A few collinear magnetic orders are tried wherever a moment survives, and the relaxation keeps the starting symmetry unless such an order lowers it. All this is at 0 K, for perfectly ordered crystals, without zero-point energy, spin–orbit coupling or a Hubbard U. D4 adds an attraction between pairs of atoms, whose strength goes by their elements, their numbers of neighbours and their estimated charges, and a term for triples. For many elements the pairs' strength can change abruptly with the number of neighbours, which put steps of up to 40 meV per atom in the energies of their measured crystals as we scaled the cells. Such steps turned up with Be, Na, Mg, K, Ca, Cr, Mn, Fe, Co, Ni, Rb, Sr, Tc, Ru, Pd, In, Sn, Cs, Ba, Eu, Re, Os, Tl and Pb, though seldom with some of them. Smaller ones, of up to about 7 meV per atom, also turned up with some of the other elements, most often Mo and W."}, "notes": ["The dispersion term of r²SCAN+D4 can change abruptly with an atom's number of neighbours. As we scaled measured crystals' cells, this put steps of up to 5 meV per atom in the energies of some with Cs. We didn't check this crystal or its elements' references for such a step. One could make its cell and energy wrong."], "values": {"volume_Å3_per_atom": 31.75, "density_g_per_cm3": 6.34, "formation_energy_eV_per_atom": -1.439, "band_gap_eV": 1.88, "least_direct_gap_eV": 1.88, "magnetic_order": "antiferromagnetic", "net_spin_moment_μB_per_formula_unit": 0.0, "largest_atomic_spin_moment_μB": 6.99}, "structure": {"cell": {"a": 4.287, "b": 15.961, "c": 11.135}, "sites": [["Cs", "4c", 0, 0.2567, 0.25], ["Gd", "4a", 0, 0, 0], ["Hg", "4c", 0, 0.5477, 0.25], ["Se", "4c", 0, 0.9402, 0.25], ["Se", "8f", 0, 0.3782, 0.5425]], "relaxed_in": "r²SCAN+D4", "starting_structure": "a measured one from the Crystallography Open Database", "before_relaxation": {"space_group": "Cmcm", "cell": {"a": 4.276, "b": 15.877, "c": 11.114}, "sites": [["Cs", "4c", 0, 0.2566, 0.25], ["Gd", "4a", 0, 0, 0], ["Hg", "4c", 0, 0.546, 0.25], ["Se", "4c", 0, 0.9392, 0.25], ["Se", "8f", 0, 0.3772, 0.544]]}}, "measured": ["Measured at 153 K: a = 4.276 Å, b = 15.877 Å and c = 11.114 Å (Mitchell et al., Inorganic Chemistry, 2003; COD 4313801). The relaxed volume is 1.0% larger. In the measured cell, the relaxed fractional coordinates put every atom within 0.03 Å of its measured place."], "notes_on_the_results": {"notes": ["Relaxed CsGdHgSe₃: space group Cmcm, 12 atoms in the primitive cell, 31.75 Å³ per atom, 6.34 g/cm³", "Neighbours: Cs has 8 Se (2 at 3.63, 2 at 3.79 and 4 at 3.82 Å). Gd has 6 Se (4 at 2.93 and 2 at 2.94 Å) [GdSe₆ octahedron, angles 86 to 94°]. Hg has 4 Se (2 at 2.60 and 2 at 2.75 Å) [HgSe₄ tetrahedron, angles 103 to 126°]. Se1 has 2 Hg at 2.75 Å, 2 Gd at 2.94 Å and 2 Cs at 3.63 Å. Se2 has 1 Hg at 2.60 Å, 2 Gd at 2.93 Å and 3 Cs (1 at 3.79 and 2 at 3.82 Å). The shortest Gd–Hg distance is 3.59 Å and Cs–Hg 3.96 Å.", "Formation energy: −1.439 eV per atom, from bcc Cs (space group Im-3m), ferromagnetic hcp Gd (space group P6_3/mmc), solid Hg (space group R-3m) and trigonal Se (space group P3_121).", "Magnetism: antiferromagnetic, with no net moment. Spins are opposed in all of the Gd–Gd pairs at 4.29 Å and in all at 5.57 Å. The spins form alternating (112) layers, 3.3 Å apart. The pairs that Se bridges at over 140° are Gd–Se–Gd at 5.57 Å (142°), all opposed. The moments within atomic spheres, whose radii are about 0.4 of each atom's shortest bond and so grow with it, are Gd ±6.99 μB.", "This is the lowest state found from nine collinear starts. On the structure relaxed from parallel spins, rougher runs with fewer k-points give the states these energies in meV per Gd, by the share of Gd–Gd pairs that are opposed: this order (all at 4.29 Å, all at 5.57 Å and half at 8.26 Å), −2.1; all at 4.29 Å, half at 5.57 Å and half at 8.26 Å, −1.7; all at 4.29 Å, none at 5.57 Å and half at 8.26 Å, −1.3; none at 4.29 Å, all at 5.57 Å and none at 8.26 Å, −1.0; parallel, 0. With the full k-points, and relaxed only where that promised a gain, this state lies 1.7 meV per Gd below parallel spins. Relaxing this order promised next to no gain, so its structure is the one to which the parallel start relaxed. The list leaves out further states, from −0.9 up.", "Band gap (r²SCAN+D4): 1.88 eV, direct. That is in the zone of the magnetic cell, which is twice as large as the crystal's primitive cell and folds its bands."]}, "run_times": {"this_calculation": ["r²SCAN+D4 single point, 13 runs (spin-polarised): from 21 s (12 atoms, 20 k-points, light settings) to 55 s (24 atoms, 12 k-points, light settings) on 4 vCPUs (Intel Xeon), summing to 8.1 min.", "r²SCAN+D4 single point, 3 runs (spin-polarised): from 12 s (12 atoms, 144 k-points) to 31 s (24 atoms, 72 k-points) on 16 vCPUs (AMD EPYC), summing to 56 s.", "r²SCAN+D4 relaxation (12 atoms, 24 k-points, spin-polarised, 8 steps): 16 s on 16 vCPUs (Intel Xeon).", "r²SCAN+D4 single point with band energies, 2 runs (24 atoms, 72 k-points, spin-polarised): 32 s (bands at 11 k-points) and 59 s (bands at 62 k-points) on 16 vCPUs (AMD EPYC).", "Together these used 76 vCPU-minutes."]}}